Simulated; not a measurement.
{"formula": "RbUCl5", "space_group": "C2/c", "property": "band gap", "method": {"name": "HSE06, without phonons or spin–orbit coupling", "program": "dft", "known_error": "We have no test on such magnets, and in our tests on four magnetic dioxides of actinides HSE06 missed the measured gap by 0.3 eV on average."}, "notes": ["Spin–orbit coupling, which is left out, splits a partly filled f shell, and may change this gap markedly.", "Coordinates of k are in the reciprocal axes of the conventional cell.", "The remaining notes are on the crystal's structure and ground state.", "The ground state's moments on uranium are the spins alone, without the orbital moments that spin–orbit coupling brings. The real moments on uranium, and their order, may be quite different, or they may vanish.", "r²SCAN+U can choose the wrong magnetic order, or give one to a crystal that really has none."], "caution": "The crystal's structure or ground state is in some doubt; see the notes after the results.", "structure": {"cell": {"a": 12.138, "b": 8.345, "c": 10.854, "beta": 113.33}, "sites": [["Rb", "4e", 0, 0.4732, 0.25], ["U", "4a", 0, 0, 0], ["Cl", "4e", 0, 0.0621, 0.25], ["Cl", "8f", 0.0899, 0.2863, 1.0142], ["Cl", "8f", 0.2099, 0.123, 0.6175]], "relaxed_in": "r²SCAN+U (U = 1 eV on uranium)", "starting_structure": "a calculated one from the Alexandria database"}, "values": {"band_gap_eV": 3.38, "gap_type": "direct", "valence_top_at": "zone-boundary point k = (0.5, 0.5, 0)", "conduction_bottom_at": "zone-boundary point k = (0.5, 0.5, 0)", "least_direct_gap_eV": 3.38, "band_gap_with_spin_orbit_eV": null, "sizes_of_the_largest_moments_within_atomic_spheres_μB": {"U": 1.86}}, "ground_state": {"method": "r²SCAN+U", "program": "dft", "energy_above_hull_meV_per_atom": 27, "band_gap_eV": 1.98, "band_gap_with_spin_orbit_eV": 1.85, "magnetic_order": "antiferromagnetic"}, "notes_on_the_results": {"notes": ["The valence bands are as high at Γ, to within 0.01 eV.", "HSE06 with spin–orbit coupling isn't set up here for magnets. The change that the coupling makes in r²SCAN+U would leave a gap of 3.25 eV, but what it does to this partly filled shell there needn't hold in HSE06.", "The remaining notes are on the crystal's structure and ground state.", "The crystal's relaxation moved far from the starting structure."]}, "run_times": {"this_property": ["HSE06 single point with band energies (14 atoms, 18 k-points, bands at 5 k-points, spin-polarised): 22 min on 16 vCPUs (Intel Xeon).", "HSE06 single point with band energies (14 atoms, 18 k-points, bands at 7 k-points, spin-polarised): 15 min on 32 vCPUs (Intel Xeon).", "PBEsol+U single point, 2 runs (14 atoms, 9 k-points, spin-polarised): 20 s to 3.6 min each on 4 vCPUs (Intel Xeon).", "PBEsol+U search for the lowest filling of the orbitals (14 atoms, 9 k-points, spin-polarised, light settings): 4.2 min on 4 vCPUs (Intel Xeon).", "Together these used 14 vCPU-hours."]}}